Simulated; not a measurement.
{"formula": "Cr23C6", "space_group": "Fm-3m", "property": "relaxed structure and ground state", "method": {"name": "PBEsol", "program": "VASP 6.6.1", "in_general": "The crystal is relaxed with density functional theory in VASP, a plane-wave PAW code, using PBEsol, a GGA functional, with spin. DFT starts from a learned potential's guess (PET-MAD or PET-OMat) where that lies near the starting structure, and from the starting structure too where the guess goes far. A few collinear magnetic orders are tried wherever a moment survives, and the relaxation keeps the starting symmetry unless such an order lowers it. All this is at 0 K, for perfectly ordered crystals, without zero-point energy, spin–orbit coupling, a Hubbard U or long-range dispersion forces. VASP gives the energies, forces and stresses, and our own optimiser moves the atoms and the cell, with the stress corrected for the finite cutoff."}, "values": {"volume_Å3_per_atom": 9.8, "density_g_per_cm3": 7.41, "formation_energy_eV_per_atom": -0.138, "band_gap_eV": 0.0, "magnetic_order": "none"}, "structure": {"cell": {"a": 10.436}, "sites": [["Cr", "4a", 0, 0, 0], ["Cr", "8c", 0.25, 0.25, 0.25], ["Cr", "32f", 0.3812, 0.3812, 0.3812], ["Cr", "48h", 0, 0.1698, 0.1698], ["C", "24e", 0.2763, 0, 0]], "relaxed_in": "PBEsol", "starting_structure": "a measured one from the Crystallography Open Database", "before_relaxation": {"space_group": "Fm-3m", "cell": {"a": 10.65}, "sites": [["Cr", "4a", 0, 0, 0], ["Cr", "8c", 0.25, 0.25, 0.25], ["Cr", "32f", 0.3809, 0.3809, 0.3809], ["Cr", "48h", 0, 0.1699, 0.1699], ["C", "24e", 0.2765, 0, 0]]}}, "measured": ["Measured at an unlisted temperature: a = 10.650 Å (Bowman et al., Acta Crystallographica B 28, 3102, 1972; COD 2107332). The relaxed volume is 5.9% smaller. In the measured cell, the relaxed fractional coordinates put every atom within 0.01 Å of its measured place."], "notes_on_the_results": {"notes": ["Relaxed Cr₂₃C₆: space group Fm-3m, 29 atoms in the primitive cell, 9.80 Å³ per atom, 7.41 g/cm³", "Neighbours: Cr1 has 12 Cr at 2.51 Å [cuboctahedron]. Cr2 has 16 Cr (4 at 2.37 and 12 at 2.86 Å). Cr3 has 3 C at 2.07 Å and 10 Cr (1 at 2.37, 3 at 2.48 and 6 at 2.59 Å). Cr4 has 2 C at 2.09 Å (154° apart) and 12 Cr at 2.37 to 2.86 Å. C has 8 Cr (4 at 2.07 and 4 at 2.09 Å) [CCr₈ square antiprism].", "Formation energy: −0.138 eV per atom, from bcc Cr (space group Im-3m) and graphite (space group P6_3/mmc).", "Magnetism: no moments. No lower state came from starting with parallel or opposed spins.", "Band gap (PBEsol): none, so it is a metal. The density of states at the Fermi level, averaged over about 0.1 eV, is 0.67 per eV per atom."]}, "run_times": {"this_calculation": ["The learned potential PET-OMat, first guess at the structure, which DFT may not use (29 atoms): 7 s on 4 vCPUs (Intel Xeon).", "VASP, PBEsol single point, 16 runs: from 1.8 min (29 atoms, 5×5×5 k-mesh, light settings) to 31 min (58 atoms, 54 k-points, spin-polarised, light settings) on 32 vCPUs, summing to 2.0 h.", "The learned potential PET-OMat, finite-difference Hessian to precondition DFT's relaxation, 3 runs (29 atoms): 11 to 13 s each on 4 vCPUs (AMD EPYC), summing to 36 s.", "VASP, PBEsol relaxation, 3 runs (29 atoms, 4×4×4 k-mesh): from 8.0 min (4 steps) to 24 min (spin-polarised, 6 steps) on 32 vCPUs (AMD EPYC), summing to 52 min.", "VASP, PBEsol single point with band energies (29 atoms, 6×6×6 k-mesh, bands at 32 k-points): 10 min on 32 vCPUs (AMD EPYC).", "Together these used 98 vCPU-hours."]}}